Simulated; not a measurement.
{"formula": "K3Zn4F12", "space_group": "Im-3m", "property": "relaxed structure and formation energy", "method": {"name": "r²SCAN", "program": "dft", "known_error": "On oxides and halides in our tests, it missed measured formation enthalpies by 0.07 eV per atom and volumes by 1% on average. Its competing phases and elements may have used any of our builds. Put on one zero, their energies agreed within 0.13 meV per atom in nine of ten, but about one magnetic run in fifty ended in another state."}, "notes": ["A learned potential took the relaxation's first steps, and DFT finished it. No distortion of lower symmetry was looked for, except any that an order of spins or orbitals brings, so the crystal may be unstable against one.", "The hull is built from a list of measured and predicted phases of these elements, in the same method. Most of those were relaxed by a learned potential and then loosely by DFT, which in a few left the potential's cell as it was.", "The states at the Fermi level are averaged over about 0.1 eV.", "The formation energy is relative to bcc K, hcp Zn and F₂ molecules.", "Our list of phases has no other structure of this formula, so none was compared."], "caution": "Some of these results are doubtful; see the notes after them.", "values": {"formation_energy_eV_per_atom": -2.658, "energy_above_hull_meV_per_atom": 2, "cohesive_energy_eV_per_atom": 3.66, "band_gap_eV": 0.0, "states_at_fermi_level_per_eV_per_atom": 0.31, "unenhanced_sommerfeld_coefficient_mJ_per_K2_per_mol_of_atoms": 0.73, "density_g_per_cm3": 3.97, "volume_Å3_per_atom": 13.35, "magnetic_order": "none", "list_of_orders": [{"order": "parallel spins", "energy_meV_per_magnetic_atom": -2.8}, {"order": "no moments", "energy_meV_per_magnetic_atom": 0}], "dimensions_of_bonding": 3, "is_polar": false, "nearest_neighbours_Å": {"Zn–F": 1.99, "K–F": 2.76}, "neighbours": {"K": "12 F (4 at 2.76 and 8 at 2.82 Å) [KF₁₂ cuboctahedron]", "Zn": "6 F at 1.99 Å [ZnF₆ octahedron]", "F": "2 Zn at 1.99 Å (177° apart) and 3 K (1 at 2.76 and 2 at 2.82 Å)"}, "shortest_distances_of_other_pairs_Å": {"K–Zn": 3.45, "K–K": 3.99, "Zn–Zn": 3.99}, "lowest_mixture_of_other_formulas": [{"formula": "K3Zn5F15", "space_group": "P4/mbm", "share_of_atoms": 0.605, "formation_energy_eV_per_atom": -2.546, "structure_is_by_analogy": true}, {"formula": "KZnF3", "space_group": "Pm-3m", "share_of_atoms": 0.395, "formation_energy_eV_per_atom": -2.836, "structure_is_from": "the Materials Project"}], "energy_above_that_mixture_meV_per_atom": 2}, "structure": {"cell": {"a": 7.976}, "sites": [["K", "6b", 0, 0.5, 0.5], ["Zn", "8c", 0.25, 0.25, 0.25], ["F", "24h", 0, 0.2553, 0.2553]], "relaxed_in": "r²SCAN", "before_relaxation": {"source": "a calculated one from the Alexandria database", "space_group": "Im-3m", "cell": {"a": 8.139}, "sites": [["K", "6b", 0, 0.5, 0.5], ["Zn", "8c", 0.25, 0.25, 0.25], ["F", "24h", 0, 0.2557, 0.2557]]}}, "notes_on_the_results": {"notes": ["Through its 6 F, Zn shares corners with 6 Zn (Zn–F–Zn 177°). That count leaves out K.", "The relaxed crystal is itself among the listed phases, one from Alexandria.", "This is the lowest state found from two collinear starts. The list's distances and energies, per Zn, are from rougher runs with fewer k-points, on the structure relaxed from parallel spins. With the two compared states relaxed and with the full k-points, none of them keeps its moments.", "By the formula's charges, its anions' p bands have holes, which r²SCAN tends to spread too far. A real crystal would probably trap those, on single anions or between two, and so have a gap."]}, "run_times": {"relaxation_and_ground_state": ["The learned potential PET-MAD, first guess at the structure, which DFT may not use (19 atoms): 13 s on 4 vCPUs (AMD EPYC).", "r²SCAN single point, 5 runs (19 atoms): from 9 s (5×5×5 k-mesh, light settings) to 21 s (32 k-points, spin-polarised) on 4 vCPUs (Intel Xeon), summing to 74 s.", "r²SCAN single point, 2 runs (19 atoms, 7×7×7 k-mesh, spin-polarised): 15 to 19 s each on 16 vCPUs (AMD EPYC).", "r²SCAN relaxation (19 atoms, 6×6×6 k-mesh, 5 steps): 10 s on 16 vCPUs (AMD EPYC).", "r²SCAN single point with band energies (19 atoms, 6×6×6 k-mesh, bands at 50 k-points): 6 s on 16 vCPUs (AMD EPYC).", "Together these used 19 vCPU-minutes."]}}